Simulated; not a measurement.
{"formula": "Y4Ru2CuZn", "space_group": "R-3m", "property": "orbital make-up of the electronic states", "method": {"name": "r²SCAN, with Löwdin's projections of the states", "program": "our DFT code", "known_error": "In our tests on 61 crystals, our DFT code and VASP agreed within 0.05 eV on a centre and 1 point on a share nine times in ten, but another choice of orbitals often changes a share by 10 to 60% of itself, and typically moves a centre by 0.1 eV, or by 0.3 for an early metal's d and 0.7 for a metal's p."}, "notes": ["Our DFT code projects the states on free atoms' orbitals, made orthogonal by Löwdin's method, and our own script averages over energy, so counts and shares are approximate.", "A shell's centre is the mean energy of the middle 80% of its filled states, over all its element's atoms, and its marks are the means around their 10% and 90% points. Its count includes its share of the bonds, so a formally empty shell has one too.", "In our tests against measurement (in arXiv:1505.05245 and arXiv:2007.11150), r²SCAN put the d states of Zn and Cd 1.6 to 3.2 eV too high.", "Energies are from the Fermi level, and states are counted down to −12 eV, or −17 for Y 4d and Zn 3d. A shell may have gaps between its marks, so its centre is a mean and needn't be a level. Weight in a distant band can pull a mark far out, and the centre too.", "Densities of states are of both spins, and are converged to about 5%, except beside narrow peaks and in dips. Those at the Fermi level are averaged over about 0.1 eV, so beside a steep edge they take in its tail.", "The rest of the states lies in shells that aren't named, such as most elements' outer s, or in no orbital, as between the atoms. Most metals' empty p shells aren't projected on, so their neighbours' counts and shares take in part of that weight.", "The d shell of Y is wide enough to take in part of the neighbours' states, so its weight in the filled states and at the Fermi level can be too high."], "values": {"filled_shells": {"Y 4d": {"electrons_per_atom": 2.2, "centre_eV": -1.99, "lower_mark_eV": -4.0, "upper_mark_eV": -0.4}, "Ru 4d": {"electrons_per_atom": 7.6, "centre_eV": -1.72, "lower_mark_eV": -2.7, "upper_mark_eV": -1.1}, "Cu 3d": {"electrons_per_atom": 9.7, "centre_eV": -3.23, "lower_mark_eV": -3.5, "upper_mark_eV": -2.4}, "Zn 3d": {"electrons_per_atom": 9.9, "centre_eV": -7.46, "lower_mark_eV": -7.5, "upper_mark_eV": -7.4}}, "states_at_the_fermi_level_per_eV_per_atom": 0.64, "mean_states_per_eV_per_atom_in_ranges_from_the_fermi_level": {"−1.5 to 0 eV": 0.62, "−0.3 to 0 eV": 0.6, "0 to 0.3 eV": 0.62, "0 to 1.5 eV": 0.58}, "shares_at_the_fermi_level_percent": {"Y 4d": 50, "Ru 4d": 20, "Cu 3d": 3, "the rest": 27}, "states_at_the_fermi_level_per_eV_per_atom_of_its_element": {"Y 4d": 0.64, "Ru 4d": 0.51, "Cu 3d": 0.14, "Zn 3d": 0.012}}, "structure": {"cell": {"a": 4.872, "c": 23.876}, "sites": [["Y", "6c", 0, 0, 0.1235], ["Y", "6c", 0, 0, 0.3736], ["Ru", "6c", 0, 0, 0.2493], ["Cu", "3a", 0, 0, 0], ["Zn", "3b", 0, 0, 0.5]], "relaxed_in": "r²SCAN", "starting_structure": "a calculated one from the Alexandria database"}, "ground_state": {"method": "r²SCAN", "program": "our DFT code", "energy_above_hull_meV_per_atom": 21, "magnetic_order": "none"}, "notes_on_the_results": {"notes": ["Within 1.5 eV of the Fermi level the density of states, per eV and atom and averaged over about 0.1 eV, is highest (2.24) at the lower end of that range. Within 1.5 eV of the Fermi level it is lowest (0.25) at −0.65 eV."]}, "run_times": {"this_property": ["Our DFT code, r²SCAN single point with density of states (8 atoms, 9×9×9 k-mesh, 16×16×16 k-mesh for the density of states): 25 s on 16 vCPUs (AMD EPYC)."]}}